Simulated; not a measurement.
{"formula": "PbBi2CdO6", "space_group": "R3", "property": "band gap", "method": {"name": "HSE06, without phonons or spin–orbit coupling, but for the values that name the coupling", "program": "dft", "known_error": "In our tests on 150 semiconductors to which it gave 1 to 4 eV, HSE06 missed the measured gap by 0.3 eV on average, and was up to about 1 eV too narrow in ionic ones."}, "notes": ["HSE06's band edges were sought on its k-mesh, at points where the ground state's bands lie at or near their edges, and where its own levels pointed to a narrower gap. So a place that symmetry doesn't fix is usually taken from those bands, and is only rough.", "The change that spin–orbit coupling makes to the gap is from HSE06 made self-consistent with it.", "In our tests on 16 gaps under 4 eV, HSE06 with the coupling was 0.2 eV narrower than measured on average, and it can be 1 eV narrower in an ionic crystal.", "Coordinates of k are in the reciprocal axes of the conventional cell."], "structure": {"cell": {"a": 5.972, "c": 14.832}, "sites": [["Pb", "3a", 0, 0, 0], ["Bi", "3a", 0, 0, 0.214], ["Bi", "3a", 0, 0, 0.7139], ["Cd", "3a", 0, 0, 0.4908], ["O", "9b", 0.0293, 0.749, 0.1082], ["O", "9b", 0.0301, 0.4177, 0.276]], "relaxed_in": "r²SCAN", "starting_structure": "a calculated one from the Alexandria database"}, "values": {"band_gap_eV": 2.94, "gap_type": "indirect", "valence_top_at": "near k = (0.29, −0.23, 1.06)", "conduction_bottom_at": "Γ", "least_direct_gap_eV": 3.04, "least_direct_gap_at": "near k = (0.24, −0.1, 0.05)", "band_gap_with_spin_orbit_eV": 2.87, "least_direct_gap_with_spin_orbit_eV": 2.93}, "ground_state": {"method": "r²SCAN", "program": "dft", "energy_above_hull_meV_per_atom": 23, "band_gap_eV": 2.19, "band_gap_with_spin_orbit_eV": 2.13, "magnetic_order": "none"}, "run_times": {"this_property": ["HSE06 single point with band energies, 2 runs (10 atoms, bands at 2 k-points): 7 s (3×3×3 k-mesh) and 43 s (4×4×4 k-mesh) on 16 vCPUs.", "HSE06+SOC single point with band energies (10 atoms, 3×3×3 k-mesh, bands at 2 k-points): 3.4 min on 16 vCPUs (Intel Xeon).", "Together these used 68 vCPU-minutes."]}}